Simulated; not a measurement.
{"fragment": "BCl2", "formula": "BCl2", "face": "Mo(110)", "about": "Part of a network of reactions for the thermal atomic layer deposition of Mo on itself. The slab was cut from the crystal at rev-vdW-DF2's lattice (a = 3.149 Å), and is 6.7 Å thick, with its lowest 50% of atoms held. In rev-vdW-DF2's tests of this slab with Cl, CO and an adatom, a finer k-mesh than the energies' moved an energy of adsorption by up to 0.03 eV (1.5%), a wider cell (where the site was the same) by 0.02 eV (0.8%), and more held layers by 0.02 eV (0.9%), where the percentages are of those energies' mean size. ", "method": "Plane-wave PAW DFT. rev-vdW-DF2 made the structures and vibrations, from starts that learned potentials proposed, and r²SCAN+rVV10, optB88-vdW and RPBE are single points on those structures. optB88-vdW is close kin to rev-vdW-DF2, so their agreement shows little, and RPBE has no dispersion, so it binds large fragments too weakly. A star marks what is adsorbed. Each fragment is alone in its cell on a clean face, where a film that grows is crowded and rough. Energies are electronic, with no zero-point energy unless they say so. The slab is Mo64, with its lowest 32 atoms held, in a cell of 1.12 nm² by 22.5 Å, with a dipole correction. Its k-mesh is 2×2 shifted for structures and 3×3 for energies, which are extrapolated from a Gaussian smearing of 0.2 eV. Each energy had a search for lower electronic states. rev-vdW-DF2's also tested for a magnet, and the other methods have spin only where it found one. Free molecules and solids were relaxed in rev-vdW-DF2 too, in cells and meshes of their own, and each method has one cutoff for them and the slab. Atoms count as bonded within 1.22 times the sum of their covalent radii plus 0.1 Å, and hollows of different stacking aren't told apart. Wavenumbers are with the slab held still, so by the reduced mass the stretch of a bond to one of its atoms is too low, by up to about half where that atom is much the lighter.", "search": "The learned potential PET-MAD relaxed 112 starts, which were made by docking it at random sites. It then tried 64 changes to the lowest. Another learned potential relaxed 144 more starts. DFT relaxed 5 of the proposed structures.", "known_errors": ["Against 9 binding energies of H, O and small molecules on Ru, Rh and Ir, derived from measurements, the mean absolute error was 0.33 eV (29% of the mean size) in rev-vdW-DF2, 0.49 (43%) in r²SCAN+rVV10, 0.33 (29%) in optB88-vdW and 0.29 (25%) in RPBE. In rev-vdW-DF2, all of them were too strong. RPBE's error is mostly that of NH₃ and two alkanes, which it binds too weakly or not at all. In rev-vdW-DF2, 7 differences between them of over 0.2 eV (0.61 on average) were 25% off, and 100% had the right sign. So rev-vdW-DF2 missed our pass mark (0.2 eV and 25%, with differences under 50% off and 85% right in sign). Trends between faces are barely tested. No measured case had a halogen, a precursor or a large ligand, or was on Mo or a compound.", "A random 75 early fragments were searched again, about three times as hard and from another seed. In rev-vdW-DF2 that found a state over 0.1 eV lower (3% of a mean formation energy) in 6 of them, by at most 0.8 eV. The larger ones among them had had about 50 to 65 starts on PET-MAD, where later ones have 112."], "first_starts_that_became_something_else_on_PET-MAD": {"BCl* + Cl*": 42, "B* + 2 Cl*": 2}, "formation_energy_eV": {"reaction": "2 HCl(g) + BH3(g) → BCl2* + 2.5 H2(g)", "rev-vdW-DF2": -3.41, "r²SCAN+rVV10": -3.57, "optB88-vdW": -3.32, "RPBE": -2.33, "range": "1.24 eV, 39% of their mean size (0.25 eV without RPBE)", "signs": "agree"}, "in_rev-vdW-DF2": {"bonded": "Cl to 2 Mo; B to 3 Mo; Cl to 1 Mo", "bonds_to_the_slab_Å": {"Cl1–Mo(s)": [2.58, 2.66], "B2–Mo(s)": [2.21, 2.35, 2.45], "Cl3–Mo(s)": [2.7]}, "own_bonds_Å": {"Cl1–B2": 1.94, "B2–Cl3": 1.85}, "bader_charge_e": -0.86, "bader_charges_e": {"Cl1": -0.62, "B2": 0.42, "Cl3": -0.65}, "work_function_eV": {"clean": 4.84, "with_it": 4.74}, "d_band_centre_of_the_bonded_atoms_when_clean_eV": -0.21, "largest_move_of_a_slab_atom_Å": 0.11, "wavenumbers_cm-1": "79 86 104 149 187 247 307 502 632", "poses_and_their_eV_above_it_on_the_structures_mesh": [["Cl to 2 Mo; B to 3 Mo; Cl to 1 Mo", 0.0], ["Cl to 1 Mo (×2); B to 4 Mo", 0.13], ["Cl to 1 Mo (×2); B to 3 Mo", 0.15]], "structure_Å": "Cl1 0.00 0.00 2.26; B2 0.62 -1.72 1.61; Cl3 1.84 -2.49 2.76; Mo(s) -1.52 0.09 0.08; Mo(s) 1.29 0.04 0.03; Mo(s) -0.62 -2.58 -0.01; Mo(s) 2.20 -2.55 0.08"}, "doubts": ["Some of these results are doubtful; see the notes after them."], "notes_on_the_results": {"doubts": ["In DFT 2 of its 5 starts didn't stay whole, and the lowest of those became BCl* + Cl*, so this minimum may be a high and short-lived one, whose energy is no guide to how strongly the face binds it."]}, "run_times": ["a search for a fragment's poses with the learned potential PET-MAD (67 atoms): 295 s on 16 vCPUs (AMD EPYC).", "relaxations with a learned potential, and not DFT (67 atoms): 9 s on one shared H100.", "rev-vdW-DF2 relaxation of a slab, 6 runs (64 to 67 atoms): 29 to 153 s each on 16 vCPUs (AMD EPYC).", "rev-vdW-DF2 single point on a slab, with a search for lower electronic states, 3 runs (64 to 67 atoms): 19 to 410 s each on 16 vCPUs (AMD EPYC).", "r²SCAN+rVV10 single point on a slab, with a search for lower electronic states, 2 runs (64 to 67 atoms): 123 to 185 s each on 16 vCPUs (AMD EPYC).", "optB88-vdW single point on a slab, with a search for lower electronic states, 2 runs (64 to 67 atoms): 37 to 64 s each on 16 vCPUs (AMD EPYC).", "RPBE single point on a slab, with a search for lower electronic states, 2 runs (64 to 67 atoms): 32 to 54 s each on 16 vCPUs (AMD EPYC).", "rev-vdW-DF2 force constants of an adsorbate by finite differences in the DFT code (67 atoms): 346 s on 16 vCPUs (AMD EPYC)."]}